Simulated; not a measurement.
{"formula": "UHfN2", "space_group": "R-3m", "property": "electric field gradients and quadrupole couplings", "method": {"name": "r²SCAN", "program": "dft", "known_error": "In our tests on 74 crystals, none a known magnet or with a U, 83 quadrupole couplings lay typically 10% from the measured ones, but small ones can be far off, and in four salts with nearly degenerate d orbitals Fe's Mössbauer splittings were mostly 1.6 to 3 times too large."}, "notes": ["The gradients are for atoms at rest. Vzz is the tensor's principal value of largest size. A coupling is the size of eQVzz/h, for the isotope's tabulated quadrupole moment Q (Stone, IAEA, INDC(NDS)-0833, 2021).", "Spin–orbit coupling is left out, which can move the gradients at and beside U and Hf. In our tests it moved some heavy elements' by next to nothing, and Bi's in Bi₂Se₃ by over half.", "The gradients are those of the magnetic state, whose order, uneven filling of the orbitals or slight distortion can give a site a gradient or an asymmetry that the structure's symmetry forbids. Where it makes a site's atoms differ, the largest is given. An NQR line leaves out the hyperfine field of that order, which would split it.", "The remaining notes are on the crystal's structure and ground state.", "A partly filled 5f shell has several states in r²SCAN, and a calculation can end in one that is up to 0.1 eV per atom above the lowest, with another gap and another ranking of the magnetic orders. In our tests, r²SCAN's volumes for metals with moments on uranium ran from 4% too small to 7% too large. In our tests against measurement, r²SCAN bound U₂N₃ too strongly, by 0.12 to 0.15 eV per atom, though it had UN's formation energy right.", "DFT can miss strong correlation in the 5f bands of uranium, so the real states at the Fermi level may be quite different.", "r²SCAN can give a metal moments that are too large, or that the real one lacks, and can choose the wrong order."], "caution": "Some of these results are doubtful; see the notes after them.", "values": {"sites": {"U": {"Vzz_1e21_V_per_m2": null}, "Hf": {"Vzz_1e21_V_per_m2": 0.81, "asymmetry": 0.0, "isotope": "177Hf", "quadrupole_coupling_size_MHz": 66.4, "highest_NQR_line_MHz": 14.2}, "N": {"Vzz_1e21_V_per_m2": -0.09, "asymmetry": 0.0, "Vzz_axis": "along c", "isotope": "14N", "quadrupole_coupling_size_MHz": 0.047, "highest_NQR_line_MHz": 0.035}}}, "structure": {"cell": {"a": 3.246, "c": 17.198}, "sites": [["U", "3a", 0, 0, 0], ["Hf", "3b", 0, 0, 0.5], ["N", "6c", 0, 0, 0.2384]], "relaxed_in": "r²SCAN", "starting_structure": "a calculated one from the Materials Project"}, "ground_state": {"method": "r²SCAN", "program": "dft", "energy_above_hull_meV_per_atom": 0, "magnetic_order": "ferromagnetic", "kind_of_order_is_decided_in_this_method": false}, "notes_on_the_results": {"notes": ["In 10²¹ V/m², Vzz comes out as −28.4 (asymmetry 0.00) at U. That isn't given as a value, since the f shell may be partly filled, and this calculation can't be relied on for which of its orbitals are filled.", "By Löwdin's projections, N's p orbital along the axis of Vzz holds 1.36 electrons, and the two across it 1.38 each on average. These counts move charge from anions to cations, so they compare only between sites with like neighbours, and to about 0.03 electron. In our tests an imbalance of under 0.2 electron followed the gradient poorly.", "At Hf, a coarser mesh of k-points may change the gradient by up to a quarter, or by 0.04 × 10²¹ V/m² where it is small.", "The remaining notes are on the crystal's structure and ground state.", "The ground state's moments on uranium are the spins alone, without the orbital moments that spin–orbit coupling brings. The real moments on uranium, and their order, may be quite different, and in many such metals they vanish.", "The magnetic order is undecided, since the lowest states are too close to rank with confidence.", "Spin–orbit coupling takes the ground state's density of states at the Fermi level from 0.33 to 0.40 per eV per atom."]}, "run_times": {"this_property": ["r²SCAN single point with electric field gradients, 2 runs (4 atoms, spin-polarised): 96 s (8,000 k-points) and 1.8 min (19,652 k-points) on 16 vCPUs (Intel Xeon).", "r²SCAN single point (4 atoms, 4,000 k-points, spin-polarised): 2.6 min on 4 vCPUs (Intel Xeon).", "Together these used 65 vCPU-minutes."]}}